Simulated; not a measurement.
{"step": "SiH3Br* → SiH3* + Br*", "face": "Mo(111)", "about": "Part of a network of reactions for the thermal atomic layer deposition of Mo on itself. The slab was cut from the crystal at rev-vdW-DF2's lattice (a = 3.149 Å), and is 9.7 Å thick, with its lowest 50% of atoms held. In rev-vdW-DF2 its surface energy is 8% above that of the lowest face that was tried, (110). In rev-vdW-DF2's tests of this slab with Cl, CO and an adatom, a finer k-mesh than the energies' moved an energy of adsorption by up to 0.03 eV (1.5%), a wider cell (where the site was the same) by 0.010 eV (0.6%), and more held layers by 0.06 eV (3.7%), where the percentages are of those energies' mean size.", "method": "Plane-wave PAW DFT in our DFT code. rev-vdW-DF2 made the structures and vibrations, from starts that learned potentials proposed, and r²SCAN+rVV10, optB88-vdW and RPBE are single points on those structures. optB88-vdW is close kin to rev-vdW-DF2, so their agreement shows little, and RPBE has no dispersion, so it binds large fragments too weakly. A star marks what is adsorbed. Each fragment is alone in its cell on a clean face, where a film that grows is crowded and rough. Energies are electronic, with no zero-point energy unless they say so. The slab is Mo84, with its lowest 42 atoms held, in a cell of 1.20 nm² by 25 Å, with a dipole correction. Its k-mesh is 2×2 shifted for structures and 3×3 shifted for energies, which are extrapolated from a Gaussian smearing of 0.2 eV. Each energy had a search for lower electronic states. rev-vdW-DF2's also tested for a magnet, and the other methods have spin only where it found one. Wavenumbers are with the slab held still, so by the reduced mass the stretch of a bond to one of its atoms is too low, by up to about half where that atom is much the lighter. Reactants and products are each at their lowest found, and apart, from runs that aren't among those timed here. For a metal complex that any cycle doses, a whole silane, H2, O2, O3 and N2O, that is only among the forms in which it lands from the gas. Free molecules and solids were relaxed in rev-vdW-DF2 too, in cells and meshes of their own, and each method has one cutoff for them and the slab. Atoms count as bonded within 1.22 times the sum of their covalent radii plus 0.1 Å, and hollows of different stacking aren't told apart.", "search": "The learned potential PET-MAD began 18 scans and 40 guesses with the bonds half made, and refined the lowest, which it also tried at 24 other places. Another learned potential climbed from 32 copies of the lowest tops. DFT tried 1 of the lowest paths, and a lower one may exist. Moves between sites and conformers are taken to be faster than the step. One calculator jumped between all these structures, which is the likely cause of any warning on its trajectory's energy.", "known_errors": ["Against 15 barriers of small molecules on Ru, Rh, Ir and NiAl, derived from measurements (three are those of functionals that match molecular beams, one of them RPBE), the mean absolute error was 0.41 eV (46% of the mean size) in rev-vdW-DF2, 0.50 (55%) in r²SCAN+rVV10, 0.35 (39%) in optB88-vdW and 0.16 (18%) in RPBE. On average rev-vdW-DF2 put the 7 from the gas 0.56 eV (77%) too low, the 5 splittings on the surface 0.29 eV (31%) too low and the 3 recombinations 0.28 eV (22%) too high. In rev-vdW-DF2, 29 differences between them of over 0.2 eV (0.87 on average) were 58% off, and 86% had the right sign. So rev-vdW-DF2 missed our pass mark (0.2 eV and 25%, with differences under 50% off and 85% right in sign). RPBE met it. Trends between faces are barely tested. No measured case had a halogen, a precursor or a large ligand, or was on Mo or a silicide.", "A random 162 steps were searched again on PET-MAD alone, about three times as hard and from another seed. In rev-vdW-DF2 its top was over 0.1 eV lower (about 14% of a typical barrier) in 24, and that much higher in 11. Only 10 of the lower ones were converged saddles that lead to the products, and those were at most 0.5 eV lower.", "As a test of the program alone, VASP made r²SCAN+rVV10 single points on the same structures for 1099 steps of smaller fragments without spin. Its barriers differed from our DFT code's by a mean 0.004 eV (0.6% of their mean size), and by at most 0.03."], "outcome": "In DFT a rough band between a minimum of the reactants and one of the products showed no saddle above both, so the top is the highest minimum on it.", "top_above_the_reactants_eV": {"rev-vdW-DF2": 0.0, "r²SCAN+rVV10": 0.01, "optB88-vdW": 0.0, "RPBE": 0.0, "range": "0.01 eV, of values near zero (0.01 eV without RPBE)"}, "top_above_the_free_molecule_eV": {"rev-vdW-DF2": -2.07, "r²SCAN+rVV10": -2.32, "optB88-vdW": -2.01, "RPBE": -1.27, "range": "1.05 eV, 55% of their mean size (0.31 eV without RPBE)", "signs": "agree"}, "reaction_energy_eV": {"rev-vdW-DF2": -2.17, "r²SCAN+rVV10": -2.49, "optB88-vdW": -2.04, "RPBE": -2.06, "range": "0.45 eV, 21% of their mean size (0.45 eV without RPBE)", "signs": "agree"}, "rates": {"about": "By transition-state theory, at kT/h over the highest in free energy of the top and the two sides, with no tunnelling, diffusion or count of equivalent paths. Where two fragments meet, a constant is per site, and is to be multiplied by both coverages. The adsorbate's atoms vibrate harmonically on a rigid slab, with imaginary modes and those under 50 cm⁻¹ raised to that, which understates the entropy of what is loosely bound.", "°C": [200, 300, 400], "forward": {"rev-vdW-DF2_zero_point_change_to_the_top_eV": 0.0, "rev-vdW-DF2_prefactor_over_the_top_at_300_°C_per_s": "1.2e+13", "log10_rate_constant_per_s": {"rev-vdW-DF2": [13.0, 13.1, 13.1], "r²SCAN+rVV10": [12.9, 13.0, 13.1], "optB88-vdW": [13.0, 13.1, 13.1], "RPBE": [13.0, 13.1, 13.1], "range": [0.1, 0.1, 0.0], "range_without_RPBE": [0.1, 0.1, 0.0]}}, "backward": {"rev-vdW-DF2_zero_point_change_to_the_top_eV": -0.02, "rev-vdW-DF2_prefactor_over_the_top_at_300_°C_per_s": "5.6e+13", "log10_rate_constant_per_s": {"rev-vdW-DF2": [-9.4, -5.2, -2.3], "r²SCAN+rVV10": [-12.7, -8.0, -4.7], "optB88-vdW": [-7.9, -4.0, -1.2], "RPBE": [-8.1, -4.2, -1.4], "range": [4.8, 4.0, 3.5], "range_without_RPBE": [4.8, 4.0, 3.5]}}, "from_the_gas": {"about": "Of an ideal gas that is trapped at every collision, and then either leaves or takes this step, on 15 sites a nm².", "collisions_per_site_and_s_at_10_Pa": [7700.0, 7000.0, 6400.0], "log10_chance_per_collision": {"rev-vdW-DF2": [0.0, 0.0, 0.0], "r²SCAN+rVV10": [0.0, 0.0, 0.0], "optB88-vdW": [0.0, 0.0, 0.0], "RPBE": [0.0, 0.0, 0.0], "range": [0.0, 0.0, 0.0], "range_without_RPBE": [0.0, 0.0, 0.0]}}}, "in_rev-vdW-DF2": {"apart": {"SiH3Br*": "Si to 3 Mo; H to 1 Mo (×2); Br to 1 Mo", "Br*": "Br to 3 Mo", "SiH3*": "Si to 7 Mo; H to 1 Mo (×3)"}, "along_the_path": {"before": {"eV_against_the_top_on_the_structures_mesh": 0.0, "parting_Si1–Br5_Å": 2.48, "bonded": "Si to 3 Mo; H to 1 Mo (×2); Br to 1 Mo"}, "top": {"eV_against_the_top_on_the_structures_mesh": 0.0, "parting_Si1–Br5_Å": 2.48, "bonded": "Si to 3 Mo; H to 1 Mo (×2); Br to 1 Mo"}, "after": {"eV_against_the_top_on_the_structures_mesh": -1.99, "parting_Si1–Br5_Å": 3.68, "bonded": "Si to 7 Mo; H to 1 Mo (×3); Br to 2 Mo"}}, "at_the_top": {"bonds_to_the_slab_Å": {"Si1–Mo(s)": [2.52, 2.79, 2.8], "H3–Mo(s)": [1.85], "H4–Mo(s)": [1.85], "Br5–Mo(s)": [2.69]}, "own_bonds_Å": {"Si1–H2": 1.5, "Si1–H3": 1.79, "Si1–H4": 1.78, "Si1–Br5": 2.48}, "bader_charge_e": -0.8, "bader_charges_e": {"Si1": 1.4, "H2": -0.62, "H3": -0.51, "H4": -0.51, "Br5": -0.57}, "work_function_eV": {"clean": 4.27, "with_it": 4.54}, "d_band_centre_of_the_bonded_atoms_when_clean_eV": -0.12, "largest_move_of_a_slab_atom_Å": 0.11, "wavenumbers_cm-1": "45 48 101 123 201 273 306 478 595 699 911 956 1445 1464 2105", "structure_Å": "Si1 0.00 0.00 1.63; H2 -0.55 -0.64 2.86; H3 1.36 -1.14 1.79; H4 -1.33 1.18 1.80; Br5 1.50 1.73 2.58; Mo(s) 0.51 0.57 -0.77; Mo(s) -2.05 1.10 0.10; Mo(s) 1.40 -1.88 0.09; Mo(s) 2.18 2.51 0.10"}}, "doubts": ["Some of these results are doubtful; see the notes after them."], "notes_on_the_results": {"doubts": ["On PET-MAD the molecule broke as it landed in 36 of 40 tries, so it probably also has a faster way to split than this one."]}, "run_times": ["a search for a fragment's poses with the learned potential PET-MAD (89 atoms): 577 s on 16 vCPUs (Intel Xeon).", "a search for a step's saddles with the learned potential PET-MAD (89 atoms): 406 s on 16 vCPUs (AMD EPYC).", "rev-vdW-DF2 search for a saddle and its ends in our DFT code, with the learned potential PET-MAD choosing the steps (89 atoms): 1,692 s on 16 vCPUs (AMD EPYC).", "rev-vdW-DF2 relaxation of a slab in our DFT code (84 atoms): 71 s on 16 vCPUs (Intel Xeon).", "rev-vdW-DF2 single point on a slab in our DFT code, with a search for lower electronic states, 3 runs (84 to 89 atoms): 55 to 929 s each on 16 vCPUs (AMD EPYC, Intel Xeon).", "r²SCAN+rVV10 single point on a slab in our DFT code, with a search for lower electronic states, 2 runs (84 to 89 atoms): 183 to 498 s each on 16 vCPUs (AMD EPYC, Intel Xeon).", "optB88-vdW single point on a slab in our DFT code, with a search for lower electronic states, 2 runs (84 to 89 atoms): 77 to 81 s each on 16 vCPUs (Intel Xeon).", "RPBE single point on a slab in our DFT code, with a search for lower electronic states, 2 runs (84 to 89 atoms): 122 to 168 s each on 16 vCPUs (Intel Xeon).", "searches for saddles and their ends with a learned potential, and not DFT (89 atoms): 32 s on one shared H100.", "rev-vdW-DF2 force constants of an adsorbate by finite differences in our DFT code (89 atoms): 586 s on 16 vCPUs (AMD EPYC)."]}